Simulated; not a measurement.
{"formula": "Y4SbTe2S", "space_group": "P2/m", "property": "electric field gradients and quadrupole couplings", "method": {"name": "r²SCAN+rVV10", "program": "dft", "known_error": "In our tests on 74 crystals, 83 quadrupole couplings of various elements lay typically 10% from the measured ones, and within 25% four times in five, though small ones can be far off."}, "notes": ["The gradients are for atoms at rest. Vzz is the tensor's principal value of largest size. A coupling is the size of eQVzz/h, for the isotope's tabulated quadrupole moment Q (Stone, IAEA, INDC(NDS)-0833, 2021). A site's number counts its element's sites in the structure's order.", "Spin–orbit coupling is left out, which can move the gradients at and beside Sb and Te. In our tests it moved some heavy elements' by next to nothing, and Bi's in Bi₂Se₃ by over half."], "caution": "Some of these results are doubtful; see the notes after them.", "values": {"sites": {"Y1": {"Vzz_1e21_V_per_m2": -3.23, "asymmetry": 0.3}, "Y2": {"Vzz_1e21_V_per_m2": 3.12, "asymmetry": 0.33}, "Sb": {"Vzz_1e21_V_per_m2": 1.42, "asymmetry": 0.67, "Vzz_axis": "along a", "isotope": "121Sb", "quadrupole_coupling_size_MHz": 18.6, "highest_NQR_line_MHz": 5.2}, "Te1": {"Vzz_1e21_V_per_m2": 4.97, "asymmetry": 0.54}, "Te2": {"Vzz_1e21_V_per_m2": -5.07, "asymmetry": 0.87}, "S": {"Vzz_1e21_V_per_m2": -0.95, "asymmetry": 0.43, "isotope": "33S", "quadrupole_coupling_size_MHz": 1.59, "highest_NQR_line_MHz": 0.821}}}, "structure": {"cell": {"a": 7.328, "b": 4.207, "c": 7.446, "beta": 109.01}, "sites": [["Y", "2m", 0.2795, 0, 0.7847], ["Y", "2n", 0.2626, 0.5, 0.2254], ["Sb", "1a", 0, 0, 0], ["Te", "1f", 0, 0.5, 0.5], ["Te", "1g", 0.5, 0, 0.5], ["S", "1e", 0.5, 0.5, 0]], "relaxed_in": "r²SCAN+rVV10", "starting_structure": "a calculated one from the Alexandria database"}, "ground_state": {"method": "r²SCAN+rVV10", "program": "dft", "energy_above_hull_meV_per_atom": 55, "magnetic_order": "none"}, "notes_on_the_results": {"notes": ["By Löwdin's projections, Sb's p orbital along the axis of Vzz holds 1.32 electrons, and the two across it 1.33 each on average. These counts move charge from anions to cations, so they compare only between sites with like neighbours, and to about 0.03 electron. In our tests an imbalance of under 0.2 electron followed the gradient poorly.", "At Y1, Y2, Te1, Te2 and S, a coarser mesh of k-points may change the gradient by up to a quarter, or by 0.04 × 10²¹ V/m² where it is small.", "Where the asymmetry is near 1, Vzz's sign and axis say little."]}, "run_times": {"this_property": ["r²SCAN+rVV10 single point with electric field gradients, 2 runs (8 atoms): 16 s (864 k-points) and 25 s (1,760 k-points) on 16 vCPUs (AMD EPYC).", "r²SCAN+rVV10 single point (8 atoms, 384 k-points): 17 s on 16 vCPUs (AMD EPYC).", "Together these used 15 vCPU-minutes."]}}